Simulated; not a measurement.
{"formula": "Rh5Ga2As", "space_group": "Pbam", "property": "optical response and colour of a metal", "method": {"name": "r²SCAN", "program": "dft", "known_error": "In our tests on 21 metals, its reflectance near 633 nm missed the measured one by 4 percentage points in the median, but by 19 to 28 in copper, TiN and AuAl₂, and in an earlier test by 38 in VN."}, "notes": ["The spectrum is that of independent particles, without local fields or spin–orbit coupling. The free electrons' damping isn't calculated, but taken as 0.1 eV. The transitions between bands are smeared by 0.1 eV, and their lifetimes, which would smooth peaks and dips, are left out.", "A reflectance is a flat surface's at normal incidence, and the colour is that of its mirror reflection in daylight. They and ε are means over polarisations. The film is free-standing and has that mean ε, and the sunlight is AM1.5G. The sphere is far smaller than the wavelength, and a value for a range is a mean over photon energy.", "The lowest plasmon is taken as the first energy at which ε₁ rises through zero with an ε₂ under 2, or under 5 if that zero is sharp. The strongest peak of energy loss can lie far higher. Over 8 eV ε₁ often grazes zero, so the plasmon can be many eV wide, and another zero could have counted. Its energy hasn't been tested against measurement."], "values": {"unscreened_plasma_energy_of_free_electrons_eV": 2.62, "least_unscreened_plasma_energy_over_polarisations_eV": 2.24, "polarisation_of_plasmon_and_onset": "along c", "lowest_plasmon_eV": 20.67, "interband_onset_eV": null, "reflectance_percent": {"450 nm": 55, "550 nm": 61, "633 nm": 59, "650 nm": 59}, "permittivity_at_633_nm": {"ε1": 1.4, "ε2": 29}, "interband_ε2": {"0.5 eV": 60, "0.75 eV": 43, "1 eV": 36, "1.25 eV": 35, "1.5 eV": 30, "2 eV": 29, "3 eV": 12, "5 eV": 8.6}, "colour_CIELAB": {"L*": 82, "a*": -3, "b*": 4, "C*": 5}, "sunlight_absorbed_by_an_opaque_piece_percent": 41, "daylight_through_a_10_nm_film_percent": 17, "width_of_hyperbolic_range_eV": 0.0, "absorption_of_a_small_sphere_in_water_um2_per_um3": {"400 to 700 nm": 14, "700 to 1350 nm": 3.9}, "mean_interband_ε2_from_800_to_2500_nm": 39}, "structure": {"cell": {"a": 5.455, "b": 10.184, "c": 4.015}, "sites": [["Rh", "2a", 0, 0, 0], ["Rh", "4g", 0.1374, 0.2761, 0], ["Rh", "4h", 0.1673, 0.6033, 0.5], ["Ga", "4h", 0.1122, 0.8501, 0.5], ["As", "2c", 0, 0.5, 0]], "relaxed_in": "r²SCAN", "starting_structure": "a calculated one from the Materials Project"}, "ground_state": {"method": "r²SCAN", "program": "dft", "energy_above_hull_meV_per_atom": 12, "magnetic_order": "none"}, "notes_on_the_results": {"notes": ["The free electrons' plasma energy is 2.62 eV (2.5 along a, 2.2 along b and 3.0 along c). The plasmon is given for light polarised along c, where the crystal conducts best. That polarisation's ε₁ first rises through zero at 0.83 eV, but with an ε₂ of 31 that is too damped to count as a plasmon. The lowest zero that is sharp, or has little loss, is the plasmon at 20.67 eV.", "For light polarised along c, the ε₂ of the transitions between bands is already over 1 at 0.3 eV, the lowest energy that is looked at, so no onset is given. A clear window, in which it stays under 1 just above the plasmon, is looked for only where the plasmon lies under 5 eV.", "At 633 nm, by axis, ε is 2.7 + 24i along a, 2.6 + 29i along b and −1.0 + 34i along c. Depending on the polarisation, it reflects 55% along a, 58% along b and 62% along c, a contrast of 7 points.", "The absorption of a small sphere of it in water has no strong, clear peak between 0.5 and 5 eV, but rises to 48 μm² per μm³ by 5 eV. The sphere's plasmon needs ε₁ near −3.5 and a small ε₂.", "From 5.20 eV to 7.45 eV, ε₁ is negative for one polarisation and positive for another, and that is the widest of several such stretches. But to count as hyperbolic it has to be larger in size than ε₂ in both, and no such range is 0.05 eV wide. Within that stretch it comes nearest at 6.23 eV, where ε is 0.84 + 6.5i along a, 0.10 + 7.7i along b and −0.85 + 6.9i along c."]}, "run_times": {"this_property": ["r²SCAN single point with independent-particle optics (16 atoms, 288 k-points, 120 empty bands): 96 min on 4 vCPUs (AMD EPYC)."]}}